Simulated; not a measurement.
{"formula": "TmPt3", "space_group": "Pm-3m", "property": "plasma frequency and Fermi velocity", "method": {"name": "r²SCAN", "program": "Our DFT code and BoltzTraP2 26.3.1", "known_error": "In our tests on 28 metals, its plasma frequencies missed the measured ones by 13% in the median and were mostly too high, most of all in the magnets Fe and FeSn, at 1.7 and 2.6 times the measured."}, "notes": ["BoltzTraP2 interpolated the bands from 728 irreducible k-points. The sums over the Fermi surface are at 300 K, without spin–orbit coupling. The plasma frequency is Drude's, unscreened. All electrons are taken to have one mean free path λ, which isn't calculated. Correlations that make electrons heavier are left out.", "The remaining notes are on the crystal's structure and ground state.", "Tm is calculated as trivalent, with its 4f electrons held in the core, so their moment and levels are left out. Its PAW file is pslibrary's, regenerated with an added f projector that was set by agreement with VASP.", "The ground state's values with spin–orbit coupling are our DFT code's without it, plus the changes that VASP finds in r²SCAN, since our DFT code can't add it with our PAW files that hold 4f electrons in the core."], "values": {"plasma_frequency_eV": 4.98, "rms_fermi_velocity_1e5_m_per_s": 4.56, "resistivity_times_mean_free_path_1e-16_ohm_m2": 10.5}, "structure": {"cell": {"a": 4.056}, "sites": [["Tm", "1a", 0, 0, 0], ["Pt", "3c", 0, 0.5, 0.5]], "relaxed_in": "r²SCAN", "starting_structure": "a measured one from the Crystallography Open Database"}, "ground_state": {"method": "r²SCAN", "program": "our DFT code", "energy_above_hull_meV_per_atom": 0, "magnetic_order_without_4f_moments": "none"}, "notes_on_the_results": {"notes": ["On their own k-mesh, these sums have 0.76 states per eV and atom at the Fermi level."]}, "run_times": {"this_property": ["Our DFT code, r²SCAN single point with band energies, 7 runs (4 atoms, 686 k-points): from 7 s (bands at 55 k-points) to 17 s (bands at 728 k-points) on 4 vCPUs (AMD EPYC), summing to 86 s.", "BoltzTraP2, band interpolation and Boltzmann transport, 4 runs (4 atoms, 5 bands): from 18 s (280 irreducible k-points) to 30 s (728 irreducible k-points) on 4 vCPUs (AMD EPYC), summing to 91 s.", "Together these used 12 vCPU-minutes."]}}